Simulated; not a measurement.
{"material": "amorphous SiO₂/largely crystalline HfO₂ with an oxide layer of B, at 3.6×10¹⁴ cations/cm²", "family": "thinner and thicker dipole layers between amorphous silica and largely crystalline hafnia", "design": {"dopant": "B", "codopant": null, "share": 50, "cations": 4}, "added_cations_1e14_per_cm2": {"B": 3.63}, "method": "Learned potentials made this structure. NEP89 quenched the two films, and PET-MAD relaxed them, and then, with every mass set to 25 u, melted the middle of the stack at 5000 K, held it at 3200 K for 4.5 ps, cooled it to 1400 K in 9 ps and then to 100 K, and relaxed it. r²SCAN at 500 eV (PAW, Γ point, dipole correction) then relaxed it for up to 12 steps, towards 0.12 eV/Å. Atoms tagged 0 stayed where the potentials put them, and those tagged 2 moved as one body. The undoped stacks' and crystalline oxides' values were calculated beforehand in the DFT code, with the same PAW files. A threshold shift is the vacuum step of a blank, which is the same stack with a layer of HfO₂, less this stack's. The blank's layer has as many cations as this one. What HSE06 adds to the blank is taken from a blank with eight. No cell was tested for whether bonds still join the silica to the hafnia.", "check_against_measurements": "At this dose the method failed its check. With La, Al and Y, mean shifts from the blank were 0.165 V off, where predicting no shift gives 0.166, though the three came out in the measured order. From the stack with no layer, which wasn't the check's zero, they were 0.05 V off. The measured values were interpolated or scaled from other doses, and the other elements and quantities are unchecked at this one. No measured shift was compared for B.", "limits": "There is no silicon channel, gate metal or fixed charge, and the layer was put at the interface by hand. The potentials have no explicit long-range electrostatics. PET-MAD's energies favour large dipoles more than r²SCAN's do, so it probably exaggerates differences between layers. The slab's free faces can set its gap. The melt's height is fixed by an assumed volume for each oxide, which the added thickness mostly repeats.", "note": "This is one small glass. Its step scatters from glass to glass by 0.6 to 1.2 V, depending on the layer, so only the mean of many is a prediction. A state's shares are as the DFT code divides it among the atoms, and another division would give other shares.", "zero_of_the_shifts": "The blank only adds HfO₂ to HfO₂, which should shift nothing, yet its vacuum step lies 0.21 ± 0.05 V from that of the stack with no layer, for an unknown cause. So the zero of these shifts is unsure by about that much, and those from the blank were mostly more negative than the measured ones. This layer's mean shift is negative from the blank and positive from the stack with no layer, so the calculation doesn't show which way it moves a threshold.", "threshold_shift_of_all_cells_V": {"mean": -0.098, "standard_error": 0.08, "cells": 127, "mean_from_the_stack_with_no_layer": 0.111}, "r2SCAN": {"vacuum_step_hafnia_less_silica_eV": -1.587, "slab_gap_eV": 4.483, "highest_filled_state_shares": {"O": 0.95, "Si": 0.0, "Hf": 0.05, "B": 0.0}, "lowest_empty_state_shares": {"O": 0.38, "Si": 0.0, "Hf": 0.62, "B": 0.0}, "threshold_shift_V": 0.212, "largest_force_left_eV_per_angstrom": 0.109, "dopants": {"B": {"effective_coordination_number": 2.95, "oxygen_bond_angstrom": 1.379, "share_of_its_oxygens_on_Si": 0.17, "share_of_its_oxygens_on_Hf": 0.83}}, "Si_O_Si_bridges": 46, "oxygens_on_one_Si": 4, "O_O_bonds": 0}, "structure_from_the_learned_potentials": {"cell_angstrom": [10.5, 10.5, 28.0], "elements": "O O O O Si O O Si O O O Si O O Si O O Si O O O O O O O O O O Si O Si O Si O O Si O Si O O O O Si O Si O O Si O O Si Si Si O O Si O O O O O Si Si O Si Si O Si Si Si O O O O O O O O O O Hf Hf Hf Hf Hf O Hf O O Hf Hf O O O O O O O O Hf O O O Hf Hf O Hf O O Hf Hf O Hf O O Hf O O O O O O Hf O O Hf Hf Hf O O Hf Hf Hf O Hf O O O O O O O O O B B O B O O B O O O", "tags": "0100001010110000100011001011011001110111011010101010100011111110001101102121212122212111221212222211221212211112222121111221121121112222111112211111111111", "positions_angstrom": [[1.927, 1.31, 7.822], [10.317, 7.958, 10.095], [3.949, 4.829, 6.051], [0.362, 1.265, 5.701], [1.901, 1.433, 6.189], [4.692, 8.739, 5.567], [6.242, 6.585, 12.256], [2.369, 4.428, 6.181], [0.777, 1.475, 12.475], [0.579, 6.617, 7.625], [10.017, 3.649, 12.094], [4.836, 5.984, 12.822], [9.398, 4.539, 7.402], [5.057, 4.369, 8.252], [8.849, 8.543, 6.246], [2.846, 0.21, 5.675], [9.738, 7.445, 13.945], [0.757, 1.27, 8.938], [10.086, 7.746, 5.525], [2.122, 8.178, 6.046], [8.726, 1.305, 11.666], [9.169, 1.679, 17.009], [7.41, 8.107, 5.614], [7.438, 3.297, 8.627], [5.434, 2.888, 10.417], [5.612, 6.641, 6.86], [5.141, 8.327, 10.117], [2.484, 7.647, 10.495], [5.364, 5.053, 6.821], [8.609, 5.647, 11.638], [4.483, 3.038, 11.725], [6.166, 9.104, 7.685], [8.04, 3.655, 7.15], [3.058, 2.317, 11.397], [10.357, 5.018, 9.689], [8.89, 8.358, 9.437], [9.86, 1.13, 8.134], [9.784, 2.134, 12.608], [5.174, 2.26, 12.948], [0.813, 2.556, 9.956], [2.357, 2.89, 5.627], [8.578, 9.861, 9.976], [7.267, 6.27, 11.044], [6.804, 4.389, 6.34], [1.622, 1.664, 11.111], [1.598, 4.3, 7.636], [3.94, 9.669, 11.98], [5.981, 8.136, 6.377], [6.609, 10.114, 11.778], [1.528, 5.65, 5.426], [5.248, 9.757, 11.017], [9.491, 1.085, 6.547], [6.119, 3.886, 9.371], [8.904, 10.156, 6.095], [3.611, 9.394, 7.873], [0.962, 7.053, 6.107], [4.344, 4.631, 12.066], [0.68, 6.086, 11.801], [7.711, 7.494, 10.1], [1.399, 0.307, 10.148], [6.528, 5.236, 10.101], [8.21, 10.288, 11.499], [3.005, 8.324, 11.926], [8.875, 8.168, 7.821], [4.966, 9.235, 8.764], [0.256, 5.11, 8.14], [3.751, 7.172, 12.758], [10.054, 5.041, 11.289], [3.306, 9.262, 6.273], [0.964, 7.544, 11.137], [5.08, 0.134, 9.648], [8.444, 2.309, 6.327], [2.553, 6.607, 22.512], [2.532, 0.503, 18.74], [2.549, 1.358, 22.515], [3.122, 1.127, 14.711], [6.05, 9.047, 22.57], [9.221, 1.958, 14.098], [4.298, 1.397, 20.56], [7.366, 4.551, 16.976], [9.551, 5.236, 21.04], [4.301, 2.651, 22.145], [0.802, 7.899, 22.142], [0.601, 6.62, 18.42], [7.8, 7.9, 22.142], [9.655, 0.276, 19.012], [7.84, 0.966, 18.443], [6.565, 0.199, 14.883], [7.8, 1.4, 20.56], [0.801, 2.649, 22.143], [8.508, 0.647, 15.395], [2.551, 9.048, 22.574], [6.49, 2.498, 17.986], [0.802, 4.121, 20.754], [0.797, 1.399, 20.558], [2.551, 3.799, 22.572], [9.549, 6.604, 22.512], [7.798, 6.65, 20.558], [5.335, 7.728, 15.503], [0.651, 1.487, 18.257], [6.049, 6.606, 22.512], [9.551, 3.795, 22.566], [1.904, 8.631, 15.347], [2.553, 10.486, 21.045], [2.518, 9.582, 16.912], [6.05, 1.358, 22.515], [6.05, 5.236, 21.041], [5.968, 5.375, 18.991], [9.558, 5.411, 18.98], [7.796, 6.084, 18.174], [4.456, 1.489, 18.428], [7.8, 9.373, 20.754], [6.051, 10.486, 21.045], [9.551, 9.044, 22.566], [6.051, 3.798, 22.569], [5.103, 1.542, 14.75], [4.298, 6.648, 20.555], [4.496, 0.313, 16.725], [1.062, 8.491, 17.798], [2.039, 3.104, 15.448], [8.895, 9.276, 12.581], [4.3, 4.121, 20.755], [4.3, 7.898, 22.142], [1.429, 8.55, 12.388], [2.547, 5.728, 18.783], [7.801, 2.651, 22.143], [0.203, 7.67, 15.683], [5.848, 9.171, 16.811], [4.301, 9.371, 20.756], [1.03, 3.353, 18.068], [2.384, 4.33, 16.965], [4.508, 6.655, 18.446], [9.552, 10.486, 21.043], [0.804, 9.372, 20.756], [2.551, 5.236, 21.042], [7.8, 4.122, 20.753], [3.807, 3.147, 17.713], [9.336, 7.188, 17.194], [5.997, 0.1, 18.931], [4.007, 8.52, 17.792], [4.129, 5.889, 16.574], [9.551, 1.354, 22.515], [0.8, 6.647, 20.558], [1.101, 5.978, 16.515], [6.642, 3.401, 16.89], [2.186, 1.752, 15.449], [9.581, 9.524, 14.895], [9.383, 8.731, 13.728], [7.682, 10.028, 17.045], [4.938, 5.632, 14.4], [4.811, 6.46, 15.477], [6.406, 7.615, 17.985], [6.067, 2.952, 15.731], [1.47, 0.941, 16.401]]}, "structure_after_r2SCAN": {"cell_angstrom": [10.5, 10.5, 28.0], "elements": "O O O O Si O O Si O O O Si O O Si O O Si O O O O O O O O O O Si O Si O Si O O Si O Si O O O O Si O Si O O Si O O Si Si Si O O Si O O O O O Si Si O Si Si O Si Si Si O O O O O O O O O O Hf Hf Hf Hf Hf O Hf O O Hf Hf O O O O O O O O Hf O O O Hf Hf O Hf O O Hf Hf O Hf O O Hf O O O O O O Hf O O Hf Hf Hf O O Hf Hf Hf O Hf O O O O O O O O O B B O B O O B O O O", "tags": "0100001010110000100011001011011001110111011010101010100011111110001101102121212122212111221212222211221212211112222121111221121121112222111112211111111111", "positions_angstrom": [[1.927, 1.31, 7.822], [10.299, 8.015, 10.094], [3.949, 4.829, 6.051], [0.362, 1.265, 5.701], [1.901, 1.433, 6.189], [4.692, 8.739, 5.567], [6.217, 6.621, 12.244], [2.369, 4.428, 6.181], [0.738, 1.542, 12.46], [0.579, 6.617, 7.625], [10.012, 3.725, 12.063], [4.82, 6.054, 12.853], [9.398, 4.539, 7.402], [5.057, 4.369, 8.252], [8.849, 8.543, 6.246], [2.846, 0.21, 5.675], [9.813, 7.643, 13.994], [0.757, 1.27, 8.938], [10.086, 7.746, 5.525], [2.122, 8.178, 6.046], [8.693, 1.4, 11.621], [9.195, 1.915, 17.038], [7.41, 8.107, 5.614], [7.438, 3.297, 8.627], [5.407, 2.937, 10.437], [5.612, 6.641, 6.86], [5.137, 8.339, 10.127], [2.471, 7.71, 10.485], [5.364, 5.053, 6.821], [8.604, 5.733, 11.659], [4.475, 3.089, 11.756], [6.166, 9.104, 7.685], [8.04, 3.655, 7.15], [3.052, 2.35, 11.442], [10.351, 5.064, 9.689], [8.869, 8.395, 9.432], [9.86, 1.13, 8.134], [9.755, 2.219, 12.567], [5.21, 2.339, 12.976], [0.829, 2.582, 9.931], [2.357, 2.89, 5.627], [8.561, 9.9, 9.973], [7.251, 6.309, 11.039], [6.804, 4.389, 6.34], [1.614, 1.706, 11.11], [1.598, 4.3, 7.636], [3.95, 9.708, 11.97], [5.981, 8.136, 6.377], [6.616, 10.142, 11.782], [1.528, 5.65, 5.426], [5.259, 9.778, 11.009], [9.491, 1.085, 6.547], [6.124, 3.899, 9.371], [8.904, 10.156, 6.095], [3.611, 9.394, 7.873], [0.962, 7.053, 6.107], [4.326, 4.674, 12.142], [0.667, 6.166, 11.801], [7.686, 7.529, 10.084], [1.388, 0.33, 10.169], [6.556, 5.244, 10.097], [8.208, 10.365, 11.489], [2.998, 8.38, 11.914], [8.875, 8.168, 7.821], [4.966, 9.235, 8.764], [0.256, 5.11, 8.14], [3.714, 7.219, 12.758], [10.041, 5.125, 11.283], [3.306, 9.262, 6.273], [0.953, 7.62, 11.131], [5.101, 0.145, 9.636], [8.444, 2.309, 6.327], [2.623, 6.902, 22.581], [2.6, 0.753, 18.812], [2.619, 1.652, 22.584], [3.156, 1.362, 14.77], [6.12, 9.342, 22.64], [9.187, 2.087, 14.062], [4.368, 1.692, 20.63], [7.419, 4.775, 17.033], [9.621, 5.53, 21.11], [4.371, 2.945, 22.214], [0.872, 8.194, 22.212], [0.664, 6.89, 18.484], [7.87, 8.194, 22.211], [9.722, 0.558, 19.079], [7.904, 1.204, 18.491], [6.603, 0.402, 14.956], [7.87, 1.694, 20.629], [0.871, 2.944, 22.212], [8.551, 0.845, 15.447], [2.621, 9.342, 22.643], [6.54, 2.73, 18.03], [0.872, 4.416, 20.824], [0.867, 1.693, 20.628], [2.621, 4.093, 22.641], [9.619, 6.898, 22.582], [7.868, 6.944, 20.627], [5.378, 7.936, 15.543], [0.729, 1.749, 18.335], [6.119, 6.901, 22.582], [9.621, 4.09, 22.635], [1.973, 8.858, 15.411], [2.623, 10.78, 21.115], [2.574, 9.827, 16.962], [6.12, 1.652, 22.584], [6.12, 5.531, 21.111], [6.043, 5.646, 19.056], [9.616, 5.696, 19.048], [7.86, 6.317, 18.211], [4.521, 1.73, 18.492], [7.87, 9.667, 20.824], [6.121, 10.781, 21.114], [9.621, 9.338, 22.635], [6.121, 4.092, 22.638], [5.144, 1.744, 14.824], [4.368, 6.942, 20.625], [4.557, 0.563, 16.776], [1.118, 8.754, 17.852], [2.098, 3.348, 15.535], [8.948, 9.439, 12.606], [4.37, 4.415, 20.824], [4.37, 8.193, 22.212], [1.43, 8.626, 12.379], [2.608, 5.986, 18.856], [7.871, 2.945, 22.212], [0.271, 7.887, 15.728], [5.904, 9.399, 16.837], [4.371, 9.665, 20.825], [1.066, 3.611, 18.126], [2.446, 4.575, 17.039], [4.575, 6.909, 18.506], [9.622, 10.78, 21.112], [0.874, 9.667, 20.825], [2.621, 5.53, 21.111], [7.87, 4.417, 20.823], [3.852, 3.395, 17.816], [9.408, 7.427, 17.239], [6.061, 0.353, 19.003], [4.079, 8.767, 17.832], [4.193, 6.117, 16.643], [9.621, 1.648, 22.584], [0.87, 6.941, 20.627], [1.186, 6.225, 16.589], [6.678, 3.636, 16.94], [2.234, 1.993, 15.522], [9.621, 9.732, 14.92], [9.446, 8.924, 13.76], [7.74, 10.248, 17.115], [4.957, 5.815, 14.454], [4.855, 6.668, 15.52], [6.475, 7.849, 18.0], [6.078, 3.188, 15.786], [1.519, 1.185, 16.476]]}, "run_times": ["melt and quench of 2 cells with the learned potential PET-MAD, 64 runs (154 atoms): 2,157 to 5,452 s each on 4 vCPUs (AMD EPYC, Intel Xeon).", "r²SCAN relaxation, 128 runs (154 atoms): 102 to 802 s each on 16 vCPUs (AMD EPYC, Intel Xeon).", "HSE06 single point, 4 runs (154 atoms): 323 to 417 s each on 16 vCPUs (AMD EPYC)."]}